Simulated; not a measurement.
{"formula": "CaPd2F11", "space_group": "I4/mcm", "property": "Bader charges", "method": {"name": "r²SCAN, with Bader's analysis of the density", "program": "our DFT code", "known_error": "In our tests on over 100 crystals, our DFT code's and VASP's mean charges of an element differed by 0.01 e in the median, and by about 0.3 e at most, in perchlorates, where our DFT code's match a calculation with all the electrons."}, "notes": ["Sites are numbered by element in the order of the structure's list, and are given only where an element's atoms differ by 0.05 e or more.", "A Bader charge is not an oxidation state: in a salt it's usually smaller, and in an alloy it also counts how the atoms share the space.", "Our own script averages the atoms' charges, and gives any maximum of the density on a bond between two like atoms of a non-metal or metalloid to those atoms.", "Electrons between the atoms, as in an electride, count as an atom's unless the density has a maximum there.", "The remaining notes are on the crystal's structure and ground state.", "Without a U, r²SCAN can turn an insulating oxide or halide with moments into a metal.", "r²SCAN can give a metal moments that are too large, or that the real one lacks, and can choose the wrong order."], "caution": "The crystal's structure or ground state is in some doubt; see the notes after the results.", "values": {"mean_charges_e": {"Ca": 1.75, "Pd": 2.02, "F": -0.53}, "charges_of_unlike_sites_e": {"F1": -0.55, "F2": -0.4, "F3": -0.56}, "mean_basin_volumes_Å3": {"Ca": 11.9, "Pd": 10.1, "F": 14.0}}, "structure": {"cell": {"a": 8.757, "c": 10.24}, "sites": [["Ca", "4a", 0, 0, 0.25], ["Pd", "8h", 0.162, 0.662, 0], ["F", "4d", 0, 0.5, 0], ["F", "8h", 0.309, 0.809, 0], ["F", "32m", 0.0568, 0.2261, 0.3692]], "relaxed_in": "r²SCAN", "starting_structure": "a calculated one from the Alexandria database"}, "ground_state": {"method": "r²SCAN", "program": "our DFT code", "energy_above_hull_meV_per_atom": 31, "magnetic_order": "ferromagnetic", "kind_of_order_is_decided_in_this_method": false}, "notes_on_the_results": {"notes": ["The basins leave out 5% of the cell, where the density is under 0.001 electrons per bohr³.", "The remaining notes are on the crystal's structure and ground state.", "The magnetic order is undecided, since the lowest states are too close to rank with confidence.", "The ground state's Fermi level lies about 0.2 eV below a gap of about 1.6 eV, with 2 holes between them for every 28 atoms."]}, "run_times": {"this_property": ["Our DFT code, r²SCAN single point with Bader charges (28 atoms, 6×6×6 k-mesh, spin-polarised): 54 s on 16 vCPUs (AMD EPYC)."]}}